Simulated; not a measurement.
{"formula": "ZrO(SeO4)", "space_group": "C2/c", "property": "band gap", "method": {"name": "HSE06, without phonons or spin–orbit coupling, but for the values that name the coupling", "program": "dft"}, "notes": ["Coordinates of k are in the reciprocal axes of the conventional cell."], "values": {"band_gap_eV": 4.5, "gap_type": "indirect, but nearly direct", "valence_top_at": "Γ", "conduction_bottom_at": "zone-boundary point k = (0, 1, 0)", "least_direct_gap_eV": 4.52, "least_direct_gap_at": "zone-boundary point k = (0, 1, 0)", "band_gap_with_spin_orbit_eV": 4.5}, "structure": {"cell": {"a": 7.976, "b": 7.741, "c": 7.705, "beta": 119.19}, "sites": [["Zr", "4a", 0, 0, 0], ["Se", "4e", 0, 0.3872, 0.25], ["O", "4e", 0, 0.9394, 0.25], ["O", "8f", -0.0093, 0.2697, 0.067], ["O", "8f", 0.1888, 0.5109, 0.3402]], "relaxed_in": "r²SCAN", "starting_structure": "a calculated one from the Alexandria database"}, "ground_state": {"method": "r²SCAN", "program": "dft", "energy_above_hull_meV_per_atom": 65, "band_gap_eV": 3.2, "magnetic_order": "none"}, "notes_on_the_results": {"notes": ["Spin–orbit coupling doesn't change the gap in r²SCAN on this structure, and so is taken not to change HSE06's."], "on_the_method": {"known_error": "In our tests on crystals other than halides to which it gave 4 to 6 eV, HSE06 missed 14 measured band gaps by 0.4 eV on average, nearly always too narrow, and 28 edges of absorption by as much, either way."}}, "run_times": {"this_property": ["HSE06 single point with band energies (14 atoms, 32 k-points, bands at 4 k-points): 83 s on 16 vCPUs (AMD EPYC).", "r²SCAN+SOC single point with band energies (14 atoms, 45 k-points, with a search for the band edges): 5.2 min on 16 vCPUs (AMD EPYC).", "Together these used 1.7 vCPU-hours.", "Of these, the runs added for a study of the band edges with spin–orbit coupling used 82 vCPU-minutes."]}}